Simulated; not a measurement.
{"formula": "VNi6Al3", "space_group": "P2_1/m", "property": "Bader charges", "method": {"name": "r²SCAN, with Bader's analysis of the density", "program": "our DFT code", "known_error": "In our tests on over 100 crystals, our DFT code's and VASP's mean charges of an element differed by 0.01 e in the median, and by about 0.3 e at most, in perchlorates, where our DFT code's match a calculation with all the electrons."}, "notes": ["Sites are numbered by element in the order of the structure's list, and are given only where an element's atoms differ by 0.05 e or more.", "A Bader charge is not an oxidation state: in a salt it's usually smaller, and in an alloy it also counts how the atoms share the space.", "Our own script averages the atoms' charges, and gives any maximum of the density on a bond between two like atoms of a non-metal or metalloid to those atoms.", "Electrons between the atoms, as in an electride, count as an atom's unless the density has a maximum there.", "The remaining notes are on the crystal's structure and ground state.", "r²SCAN can give a metal moments that are too large, or that the real one lacks, and can choose the wrong order."], "caution": "The crystal's structure or ground state is in some doubt; see the notes after the results.", "values": {"mean_charges_e": {"V": 1.04, "Ni": -1.13, "Al": 1.92}, "charges_of_unlike_sites_e": {"Ni1": -1.13, "Ni2": -1.44, "Ni3": -1.55, "Ni4": -1.19, "Ni5": -0.38, "Ni6": -1.1}, "mean_basin_volumes_Å3": {"V": 9.9, "Ni": 14.7, "Al": 5.5}}, "structure": {"cell": {"a": 7.538, "b": 3.746, "c": 8.166, "beta": 96.06}, "sites": [["V", "2e", 0.0545, 0.25, 0.3938], ["Ni", "2e", 0.1543, 0.25, 0.7085], ["Ni", "2e", 0.3608, 0.25, 0.3089], ["Ni", "2e", 0.5456, 0.25, 0.8976], ["Ni", "2e", 0.7452, 0.25, 0.4905], ["Ni", "2e", 0.8491, 0.25, 0.7885], ["Ni", "2e", 0.9442, 0.25, 0.096], ["Al", "2e", 0.2443, 0.25, 0.0209], ["Al", "2e", 0.4497, 0.25, 0.603], ["Al", "2e", 0.6527, 0.25, 0.1925]], "relaxed_in": "r²SCAN", "starting_structure": "a calculated one from the Alexandria database"}, "ground_state": {"method": "r²SCAN", "program": "our DFT code", "energy_above_hull_meV_per_atom": 52, "magnetic_order": "antiferromagnetic", "kind_of_order_is_decided_in_this_method": false}, "notes_on_the_results": {"notes": ["The remaining notes are on the crystal's structure and ground state.", "The magnetic order is undecided, since the lowest states are too close to rank with confidence."]}, "run_times": {"this_property": ["Our DFT code, r²SCAN single point with Bader charges (40 atoms, 200 k-points, spin-polarised): 7.4 min on 16 vCPUs (Intel Xeon)."]}}